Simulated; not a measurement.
{"formula": "CsTlIn2Br8", "space_group": "I-4", "property": "orbital make-up of the electronic states", "method": {"name": "r²SCAN+rVV10, with Löwdin's projections of the states", "program": "our DFT code", "known_error": "In our tests on 61 crystals, our DFT code and VASP agreed within 0.05 eV on a centre and 1 point on a share nine times in ten, but another choice of orbitals often changes a share by 10 to 60% of itself, and typically moves a centre by 0.1 eV, or by 0.3 for an early metal's d and 0.7 for a metal's p."}, "notes": ["Our DFT code projects the states on free atoms' orbitals, made orthogonal by Löwdin's method, and our own script averages over energy, so counts and shares are approximate.", "A shell's centre is the mean energy of the middle 80% of its filled states, over all its element's atoms, and its marks are the means around their 10% and 90% points. Its count includes its share of the bonds, so a formally empty shell has one too.", "Energies are from the valence-band top, and states are counted down to −17 eV. A shell may have gaps between its marks, so its centre is a mean and needn't be a level. Weight in a distant band can pull a mark far out, and the centre too.", "The shares of the highest filled and the lowest empty state are means over any states that are degenerate with them. Those within 0.3 eV can differ, since a flatter band nearby can outweigh that state.", "The rest of the states lies in shells that aren't named, such as most elements' outer s, or in no orbital, as between the atoms. Most metals' empty p shells aren't projected on, so their neighbours' counts and shares take in part of that weight.", "The empty d shell of Cs isn't projected on, so the other atoms' shares take in part of that weight.", "These states are calculated without spin–orbit coupling, which would split Br 4p, Cs 5p, In 5p and Tl 6p.", "The remaining notes are on the crystal's structure and ground state.", "Without spin–orbit coupling, the gap in r²SCAN+rVV10 of a halide of Tl or Pb is typically about 10% too narrow.", "With spin–orbit coupling a gap in r²SCAN+rVV10 is usually too narrow, so it needn't be nearer the real one than the gap without."], "values": {"filled_shells": {"Cs 5p": {"electrons_per_atom": 6.0, "centre_eV": -6.23, "lower_mark_eV": -6.3, "upper_mark_eV": -5.8}, "Tl 6s": {"electrons_per_atom": 2.0, "centre_eV": -2.93, "lower_mark_eV": -4.3, "upper_mark_eV": -0.1}, "Tl 6p": {"electrons_per_atom": 0.7, "centre_eV": null, "lower_mark_eV": null, "upper_mark_eV": -0.9}, "In 5s": {"electrons_per_atom": 0.9, "centre_eV": -5.61, "lower_mark_eV": -13.8, "upper_mark_eV": -4.2}, "In 5p": {"electrons_per_atom": 1.4, "centre_eV": null, "lower_mark_eV": null, "upper_mark_eV": -1.7}, "Br 4p": {"electrons_per_atom": 5.4, "centre_eV": -1.1, "lower_mark_eV": -3.0, "upper_mark_eV": -0.2}}, "shares_within_0.3_eV_of_the_valence_band_top_percent": {"Br 4p": 93, "Tl 6s": 5, "the rest": 1}, "shares_within_0.3_eV_of_the_conduction_band_bottom_percent": {"In 5s": 42, "Br 4p": 33, "Tl 6p": 13, "In 5p": 1, "the rest": 11}, "shares_of_the_highest_filled_state_percent": {"Br 4p": 82, "Tl 6s": 17, "the rest": 1}, "shares_of_the_lowest_empty_state_percent": {"In 5s": 42, "Br 4p": 32, "Tl 6p": 15, "the rest": 10}}, "structure": {"cell": {"a": 7.359, "c": 16.491}, "sites": [["Cs", "2a", 0, 0, 0], ["Tl", "2c", 0, 0.5, 0.25], ["In", "2b", 0, 0, 0.5], ["In", "2d", 0, 0.5, 0.75], ["Br", "8g", 0.1455, 0.2408, 0.4118], ["Br", "8g", 0.1637, 0.7403, 0.8315]], "relaxed_in": "r²SCAN+rVV10", "starting_structure": "a calculated one from the Alexandria database"}, "ground_state": {"method": "r²SCAN+rVV10", "program": "our DFT code", "energy_above_hull_meV_per_atom": 43, "magnetic_order": "none"}, "notes_on_the_results": {"notes": ["Part of Tl 6p lies far down, among the s bands, which pull its lower mark down to −13.6 eV, and can pull its centre too, which comes out at −3.59 eV, so neither is given as a value.", "Part of In 5p lies far down, among the s bands, which pull its lower mark down to −13.9 eV, and can pull its centre too, which comes out at −5.32 eV, so neither is given as a value.", "The highest energy at which Cs 5p holds most of the states is −6.20 eV, and the next band begins 1.35 eV above that."]}, "run_times": {"this_property": ["Our DFT code, r²SCAN+rVV10 single point with density of states (12 atoms, 4×4×4 k-mesh, 9×9×9 k-mesh for the density of states): 70 s on 16 vCPUs (Intel Xeon)."]}}